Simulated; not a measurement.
{"formula": "Mn3(PO4)2", "space_group": "P2_1/c", "property": "lattice thermal conductivity", "of": {"temperature_K": 600}, "method": {"name": "the phonons' Boltzmann equation with three-phonon, four-phonon and isotope scattering but none by spins, and wave-like tunnelling between branches, on forces from r²SCAN+U", "program": "The DFT code, phono3py 4.13 and FourPhonon 1.3, with our own scripts for the force constants", "known_error": "In our tests near 300 K, some in PBEsol, crystals that were too anharmonic for this method or had imaginary modes came out at 0.3 to 4 times the measured value."}, "notes": ["The forces are those of the ferrimagnetic state that was calculated, at 0 K. Heat that the spins carry is left out, and so is their scattering of phonons. That scattering would lower the lattice's part, above all where the spins are disordered. In our test at 300 K, MnF₂, MnO and MnTe, and NiO and Fe₂O₃ with a U, came out at 0.7 to 1.4 times their measured conductivities, but Cr₂O₃ at 3.4 times.", "An element's sites are numbered in the order in which the structure lists them.", "Wavevectors q are in the reciprocal axes of the conventional cell.", "The remaining notes are on the crystal's structure and ground state.", "In our tests on oxides of divalent Mn or Ni, the gap in r²SCAN with a U was mostly too narrow, by up to 1.8 eV.", "r²SCAN+U can choose the wrong magnetic order, or give one to a crystal that really has none."], "caution": "Some of these results are doubtful; see the notes after them.", "structure": {"cell": {"a": 5.254, "b": 6.685, "c": 9.979, "beta": 116.33}, "sites": [["Mn", "2a", 0, 0, 0], ["Mn", "4e", 0.2848, 0.1574, 0.3732], ["P", "4e", 0.3438, 0.6665, 0.3067], ["O", "4e", 0.1319, 0.7089, 0.1434], ["O", "4e", 0.2371, 0.0151, 0.8626], ["O", "4e", 0.3573, 0.1281, 0.1829], ["O", "4e", 0.3679, 0.6562, 0.9108]], "relaxed_in": "r²SCAN+U (U = 1.7 eV on Mn)", "starting_structure": "a measured one from the Crystallography Open Database"}, "values": {"conductivity_W_per_m_K": null}, "ground_state": {"method": "r²SCAN+U", "program": "dft", "energy_above_hull_meV_per_atom": 0, "magnetic_order": "ferrimagnetic", "kind_of_order_is_decided_in_this_method": false}, "notes_on_the_results": {"notes": ["The conductivity isn't settled, since at 600 K the calculated widths of its phonons are on average 8.3% of their frequencies, and we trust this perturbation theory only up to 8%. The fitted force constants give no imaginary phonon.", "The solution itself came to 1.23 W/(m K), as a mean over directions. That and the figures below may be far off, and count as no values. In our tests, crystals that were too anharmonic mostly came out at 0.4 to 0.9 times their measured conductivities, but CuI at 4 times. The force constants were fitted to the forces in 70 randomly displaced supercells, with Born charges found by perturbation theory with PBEsol+U, on the crystal as relaxed in that, with a U of 3.9 eV on Mn.", "By direction, the solution came to 1.18 W/(m K) along a, 1.45 along b and 1.01 along c, and its principal values are 1.01, 1.23 and 1.45. The lowest lies 3° from c.", "The heat capacity is 3.02 MJ/(m³ K). In displacements as large as classical thermal motion's, the cubic forces are 19% of the harmonic ones. The strongest bonds set that figure, which says little of a loosely held atom. Over all the modes, most of which carry little heat, the phonons' widths are on average 8.3% of their frequencies. Four-phonon collisions make 23% of the scattering of those that carry the heat.", "Half of the heat is carried by phonons below 68 cm⁻¹, and nine tenths below 327, in a spectrum that reaches 1119 and whose widest gap runs from 619 to 941. Half is carried by free paths of over 1.8 nm, in modes that hold 1.3% of the heat capacity. Half is carried by phonons that are faster than 2.5 km/s, and half by those that live longer than 0.78 ps. These medians follow whichever modes still carry the heat, so more scattering can raise them.", "By frequency, in steps of 100 cm⁻¹ from zero, the shares of the heat are 63, 18, 9, 1, 2, 2 and 0%, with 5% above 700. By branch, counted from the lowest at each wavevector, the first 6 carry 21, 24, 10, 3, 2 and 2%, and the other 72 together 37%.", "These are the 8 modes with the largest shares of the heat on this mesh of 245 wavevectors, each with its number of equivalent wavevectors, its frequency, speed and lifetime, and their joint share: branch 1 at q = (0, 1/7, 1/5), ×4, 33 cm⁻¹, 3.1 km/s, 6.8 ps, 3.8%; branch 1 at q = (1/7, 0, −1/5), ×2, 28 cm⁻¹, 3.3 km/s, 7.7 ps, 3.5%; branch 2 at q = (0, 0, 1/5), ×2, 24 cm⁻¹, 3.1 km/s, 9.7 ps, 3.1%; branch 2 at q = (0, 1/7, 0), ×2, 26 cm⁻¹, 3.5 km/s, 7.4 ps, 2.9%; branch 2 at q = (1/7, 0, −1/5), ×2, 30 cm⁻¹, 2.9 km/s, 7.0 ps, 2.4%; branch 3 at q = (0, 1/7, 0), ×2, 46 cm⁻¹, 6.0 km/s, 1.7 ps, 1.9%; branch 3 at q = (0, 0, 1/5), ×2, 42 cm⁻¹, 5.4 km/s, 1.8 ps, 1.7%; branch 2 at q = (1/7, 1/7, 0), ×4, 45 cm⁻¹, 3.5 km/s, 2.2 ps, 1.7%. The modes nearest Γ also stand for the longer waves that the mesh misses, so their shares, and those of the lowest frequencies, depend on the mesh. The four-phonon rates are sampled at random, so the lifetime and share of a mode that is scattered mostly that way can be far off.", "It would be 16% higher without four-phonon scattering, the same with one isotope of each element, and the same by relaxation times. Tunnelling between modes gives 56% of it, or 0.68 W/(m K), which is left out of the shares of the heat above. Our own correction for the longest sound waves, which phono3py's mesh samples poorly, gives 6% of the conductivity. In grains of 100 nm, whose walls scatter every phonon, it is 1.19 W/(m K), or 97% as much. Of the heat in those grains, tunnelling aside, half is carried below 72 cm⁻¹ and nine tenths below 356, and the lowest three branches carry 52%. With the bulk crystal's tunnelling, the conductivity within such a grain is 1.14 W/(m K) along a, 1.41 along b and 0.98 along c. Tunnelling isn't calculated again for the mean values without four-phonon scattering, with one isotope of each element and in grains, but is held at 0.68 W/(m K).", "By the fitted force constants, the lowest optical mode at Γ is 56 cm⁻¹, with 48% of its kinetic energy on O (21% on O2 and 17% on O4) and 47% on Mn (38% on Mn2); and the lowest mode of the waves that double the cell, at q = (0, 0, 1/2), is 51 cm⁻¹, moving the atoms mostly along b, with 51% of its kinetic energy on Mn (41% on Mn2 and 10% on Mn1), 35% on O (12% on O2 and 10% on O4) and 15% on P.", "At 600 K its phonons are strongly damped. Heat then also shifts their frequencies, which is left out, and can change the value by a third or more.", "A separate calculation of its harmonic spectrum, by frozen waves, found no imaginary mode at its own wavevectors.", "The remaining notes are on the crystal's structure and ground state.", "The magnetic order is undecided, since the lowest states are too close to rank with confidence.", "The gap depends on the order: in r²SCAN+U and on the same k-points, another state, with opposed spins and no net moment, has a gap that is 0.24 eV wider."]}, "run_times": {"this_property": ["Drawing of randomly displaced supercells: 3 s on 4 vCPUs (AMD EPYC).", "r²SCAN+U single point, 74 runs (spin-polarised): from 16 s (78 atoms, 4 k-points) to 88 s (130 atoms, 6 k-points) on 16 vCPUs (AMD EPYC), summing to 41 min.", "PBEsol+U single point (26 atoms, 36 k-points, spin-polarised): 15 s on 4 vCPUs (AMD EPYC).", "PBEsol+U single point (26 atoms, 126 k-points, spin-polarised): 12 s on 16 vCPUs (AMD EPYC).", "PBEsol+U relaxation (26 atoms, 36 k-points, spin-polarised, 6 steps): 12 s on 16 vCPUs (AMD EPYC).", "PBEsol+U single point with band energies, 2 runs (26 atoms, 126 k-points, spin-polarised): 19 s (bands at 21 k-points) and 34 s (bands at 92 k-points) on 16 vCPUs.", "PBEsol+U DFPT permittivity and Born charges with their ground state (26 atoms, 36 k-points, 144-point k-mesh for the field's response in a reduced basis, spin-polarised): 5.8 min on 16 vCPUs (AMD EPYC).", "phono3py and FourPhonon, phonon Boltzmann transport with three-phonon scattering and randomly sampled four-phonon processes, after a fit of force constants to given forces (26 atoms, 245 three-phonon q-points): 6.4 min on 16 vCPUs (AMD EPYC).", "Together these used 15 vCPU-hours."]}}